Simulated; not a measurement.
{"step": "Al(C2H5)3* → Al(C2H5)2* + C2H5*", "covered_by": "(Cp)*, 5 in the cell, or 2.5 a nm²", "abbreviations": {"Cp": "cyclopentadienyl, C5H5"}, "face": "Al₃Sc(111)", "about": "Part of a network of reactions for the thermal atomic layer deposition of Al3Sc on itself. The slab was cut from the crystal at rev-vdW-DF2's lattice (a = 4.094 Å), and is 7.3 Å thick, with its lowest 50% of atoms held and Al and Sc outermost. In rev-vdW-DF2 it had the lowest surface energy of 9 endings of 5 low-index faces that aren't polar, each in its smallest cell, at chemical potentials midway between those of the film's equilibria with its two neighbouring solids. In rev-vdW-DF2's tests of this slab with Cl, CO and an adatom, a finer k-mesh than the energies' moved an energy of adsorption by up to 0.03 eV (2.3%), a wider cell (where the site was the same) by 0.04 eV (2.8%), and more held layers by 0.11 eV (7.6%), where the percentages are of those energies' mean size.", "method": "Plane-wave PAW DFT in our DFT code. rev-vdW-DF2 made the structures and vibrations, from starts that learned potentials proposed, and r²SCAN+rVV10, optB88-vdW and RPBE are single points on those structures. optB88-vdW is close kin to rev-vdW-DF2, so their agreement shows little. RPBE has no dispersion, so it binds large fragments too weakly, to the slab and to each other. A star marks what is adsorbed. Energies are electronic, with no zero-point energy unless they say so. PET-MAD ran with D3 dispersion. The slab is Al84Sc28, with its lowest 56 atoms held, in a cell of 2.03 nm² by 27.5 Å, with a dipole correction. Its k-mesh is 2×2 shifted for structures and 2×2 shifted for energies, which are extrapolated from a Gaussian smearing of 0.2 eV. Each energy had a search for lower electronic states. rev-vdW-DF2's also tested for a magnet, and the other methods have spin only where it found one. In a bond or a structure the slab's atoms are marked (s) and the layer's (l), and z is from the slab's highest atom under the layer alone. Atoms count as bonded within 1.22 times the sum of their covalent radii plus 0.1 Å, and hollows of different stacking aren't told apart. Wavenumbers are with the slab held still, so by the reduced mass the stretch of a bond to one of its atoms is too low, by up to about half where that atom is much the lighter. The layer is held still too, so the stretch of a heavy atom's bond to one of its light atoms can be several times too low. The layer's copies are spectators, and whatever the equation names is added to them. Every structure has that same count, which stay whole on the slab but are arranged anew, and its energy is taken against the layer alone, as its own search arranged it, which needn't be the lowest way. What is added can squeeze the spectators into the rest of a small cell, which can cost more than on a wide face at this coverage. Only a metal atom that is added, bare or in a complex, may bond to spectators, and not if one of its ligands is their like. Any other bond to one counts as another species, and so as another step. Whether such a layer would form, or last at a process's temperature, isn't tested here. Each reactant and product is at its lowest found, in a cell of its own with the whole layer. But Al(C2H5)3* was sought by landing the free molecule, so a lower form may lie behind a barrier. A path may pass through such a form, and the values still count from the given one.", "the_layer_alone_in_rev-vdW-DF2": {"copies_by_their_bonds": {"C to 1 Sc (×5)": 5}}, "search": "The learned potential PET-MAD began 18 scans and 40 guesses with the bonds half made, tried tops in 80 further arrangements of the spectators, and refined the lowest. DFT tried 3 of its lowest paths, and a lower one may exist. Moves between sites, of the spectators too, are taken to be faster than the step.", "known_errors": ["Against 15 barriers of small molecules on Ru, Rh, Ir and NiAl, derived from measurements (three are those of functionals that match molecular beams, one of them RPBE), the mean absolute error was 0.41 eV (46% of the mean size) in rev-vdW-DF2, 0.50 (55%) in r²SCAN+rVV10, 0.35 (39%) in optB88-vdW and 0.16 (18%) in RPBE. On average rev-vdW-DF2 put the 7 from the gas 0.56 eV (77%) too low, the 5 splittings on the surface 0.29 eV (31%) too low and the 3 recombinations 0.28 eV (22%) too high. In rev-vdW-DF2, 29 differences between them of over 0.2 eV (0.87 on average) were 58% off, and 86% had the right sign. So rev-vdW-DF2 missed our pass mark (0.2 eV and 25%, with differences under 50% off and 85% right in sign). RPBE met it. Trends between faces are barely tested. No measured case had a halogen, a precursor or a large ligand, or was on Mo or a silicide.", "In all 26 whole reactions that were checked against tabulated enthalpies (of metal halides, carbonyls and RuO₄), all four methods put the way from the gaseous precursor to the film too far uphill, by a mean 1.6 to 1.9 eV a molecule (47% to 57% of the mean size). Their spread doesn't show this error, and how it's shared among the steps is unknown.", "That check is of clean faces. Among spectators only two values were checked, water's binding among O on Ru and CO's barrier to burning among O on Rh (with 0.44 of a layer, against the measured 0.5), and the mean absolute error was 0.18 eV (20% of the mean size) in rev-vdW-DF2, 0.33 (37%) in r²SCAN+rVV10, 0.18 (21%) in optB88-vdW and 0.27 (30%) in RPBE. These are too few for a pass.", "A lower arrangement may exist. A fragment that is no step's reactant has seldom had such a start.", "Of 161 random states and tops on covered faces, a search twice as long from another seed found one lower by over 0.1 eV for 29 (18%), by 1.12 eV at most, and only a higher one for 25. It found one for 1 of the 2 that had none.", "In 14 random cases with no spin in the narrower cells, VASP's r²SCAN+rVV10 gave the saddles' heights over their two ends within 0.008 eV of this program's on average (1.0% of their mean size), and 0.04 eV at worst."], "outcome": "The top is a saddle that was converged on DFT's forces, with a negative curvature along its mode. DFT relaxations from its two sides gave the structures before and after it. Those could stop at 0.05 eV/Å, so either may be a shelf and no true minimum.", "top_above_the_reactants_eV": {"covered": {"rev-vdW-DF2": 0.28, "r²SCAN+rVV10": 0.32, "optB88-vdW": 0.33, "RPBE": 0.57, "range": "0.29 eV, 77% of their mean size (0.05 eV without RPBE)"}, "clean": {"rev-vdW-DF2": 0.18, "r²SCAN+rVV10": 0.13, "optB88-vdW": 0.21, "RPBE": 0.24}}, "top_above_the_free_molecule_eV": {"covered": {"rev-vdW-DF2": -0.73, "r²SCAN+rVV10": -0.8, "optB88-vdW": -0.86, "RPBE": 1.28, "range": "2.14 eV, 233% of their mean size (0.13 eV without RPBE)", "signs": "differ, but only by RPBE's"}, "clean": {"rev-vdW-DF2": -1.25, "r²SCAN+rVV10": -1.34, "optB88-vdW": -1.27, "RPBE": 0.19}}, "rise_of_the_top_from_the_clean_face_eV": {"rev-vdW-DF2": 0.52, "r²SCAN+rVV10": 0.54, "optB88-vdW": 0.41, "RPBE": 1.09, "range": "0.68 eV, 106% of their mean size (0.13 eV without RPBE)", "signs": "agree"}, "rates": {"about": "By transition-state theory, at kT/h over the highest in free energy of the top and the two sides, with no tunnelling, diffusion or count of equivalent paths. Where two fragments meet, a constant is per site, and is to be multiplied by both coverages. The adsorbate's atoms vibrate harmonically on a rigid slab, with imaginary modes and those under 50 cm⁻¹ raised to that, which understates the entropy of what is loosely bound. They leave out the layer's own vibrations and the entropy of its arrangements. The products apart have no energy here, so no rise to them is counted.", "°C": [200, 300, 400], "forward": {"rev-vdW-DF2_zero_point_change_to_the_top_eV": 0.0, "rev-vdW-DF2_prefactor_over_the_top_at_300_°C_per_s": "1.7e+12", "log10_rate_constant_per_s": {"rev-vdW-DF2": [9.2, 9.7, 10.1], "r²SCAN+rVV10": [8.8, 9.4, 9.9], "optB88-vdW": [8.7, 9.4, 9.8], "RPBE": [6.1, 7.2, 7.9], "range": [3.1, 2.5, 2.2], "range_without_RPBE": [0.5, 0.3, 0.3]}}, "from_the_gas": {"about": "Of an ideal gas that is trapped at every collision, and then either leaves or takes this step, on 15 sites a nm². It assumes a free way to where the path begins, which may be a ready hole in the layer, so the real chance may be orders of magnitude lower.", "collisions_per_site_and_s_at_10_Pa": [7600.0, 6900.0, 6300.0], "log10_chance_per_collision_if_the_way_in_is_free": {"rev-vdW-DF2": [-0.5, -1.5, -2.3], "r²SCAN+rVV10": [-0.1, -1.0, -1.8], "optB88-vdW": [0.0, -0.5, -1.4], "RPBE": [-21.7, -19.2, -17.4], "range": [21.7, 18.7, 16.0], "range_without_RPBE": [0.5, 1.0, 0.9]}}}, "in_rev-vdW-DF2": {"apart": {"Al(C2H5)3*": "Al to 2 Al and 1 Sc; C to 1 Sc; H to 1 Sc"}, "along_the_path": {"before": {"eV_against_the_top_on_the_structures_mesh": -0.17, "parting_Al1–C2_Å": 2.04, "bonded": "Al to 2 Al and 1 Sc; C to 1 Sc; H to 1 Sc"}, "top": {"eV_against_the_top_on_the_structures_mesh": 0.0, "parting_Al1–C2_Å": 2.63, "bonded": "Al to 2 Al and 1 Sc; C to 1 Al; C to 1 Sc; H to 1 Sc"}, "after": {"eV_against_the_top_on_the_structures_mesh": -0.3, "parting_Al1–C2_Å": 3.79, "bonded": "Al to 2 Al and 1 Sc; C to 1 Al and 1 Sc; C to 1 Sc (×2); H to 1 Sc"}}, "at_the_top": {"bonds_to_the_slab_Å": {"Al1–Al(s)": [2.75, 2.87], "Al1–Sc(s)": [2.88], "C2–Al(s)": [2.13], "C16–Sc(s)": [2.77], "H18–Sc(s)": [2.25]}, "own_bonds_Å": {"C2–C5": 1.53, "Al1–C9": 2.02, "C9–C12": 1.54, "Al1–C16": 2.02, "C16–C19": 1.54}, "bader_charge_e": -0.87, "bader_charges_e": {"Al1": 1.41, "C2": -0.65, "C5": 0.01, "C9": -0.63, "C12": 0.04, "C16": -0.69, "C19": 0.03}, "work_function_eV": {"the_layer_alone": 3.96, "with_it": 3.88}, "wavenumbers_cm-1": "80i 66 77 96 109 113 135 138 152 172 182 209 232 241 264 272 286 312 366 465 503 529 585 625 867 901 917 938 945 963 978 980 983 1152 1174 1181 1221 1225 1234 1333 1349 1353 1366 1371 1398 1409 1438 1447 1455 1459 1460 2719 2795 2879 2890 2908 2912 2925 2934 2966 2969 2971 2992 2997 3009 3017", "to_the_nearest_spectators_Å": ["H17–H(l) 2.04", "H20–H(l) 2.24", "H13–H(l) 2.51"], "structure_Å": "Al1 0.00 0.00 1.92; C2 0.93 -2.46 2.03; H3 2.02 -2.57 2.06; H4 0.75 -1.77 2.89; C5 0.26 -3.78 2.40; H6 0.66 -4.62 1.78; H7 -0.84 -3.76 2.26; H8 0.45 -4.09 3.44; C9 -0.84 -0.13 3.74; H10 -1.52 -0.99 3.80; H11 0.04 -0.42 4.35; C12 -1.50 1.09 4.41; H13 -2.44 1.39 3.92; H14 -0.85 1.98 4.40; H15 -1.75 0.88 5.46; C16 1.80 0.88 2.24; H17 2.36 0.04 2.69; H18 2.47 1.21 1.42; C19 1.72 2.02 3.26; H20 2.73 2.43 3.48; H21 1.30 1.69 4.22; H22 1.10 2.86 2.90; Sc(s) 1.30 0.92 -0.48; Al(s) 0.77 -1.97 -0.03; Al(s) -1.42 -0.07 -0.43; H(l) 3.77 -1.38 2.24; H(l) 2.85 4.24 2.17; H(l) -3.93 2.67 2.37"}}, "notes": ["Some of the clean face's values are from a cell of another width.", "In RPBE the reactant lies above the free molecule at this structure, so barriers and rates from that state mean little there."], "doubts": ["The barrier to getting through the layer from the gas has no estimate here, and may be what limits this step."], "notes_on_the_results": {"doubts": ["Al(C2H5)3*, with the layer, moves an atom of the slab by about 1.25 Å, so it doesn't simply lie on the face as that was cut."]}, "run_times": ["a search for a fragment's layers with the learned potential PET-MAD (192 atoms): 4,096 s on 16 vCPUs (AMD EPYC).", "anneals by molecular dynamics, and relaxations with a learned potential, and not DFT (162 atoms): 142 s on one shared H100.", "relaxations with a learned potential, and not DFT (162 atoms): 2 s on one shared H100.", "rev-vdW-DF2 relaxation of a slab in our DFT code, 5 runs (162 atoms): 205 to 468 s each on 16 vCPUs (AMD EPYC, Intel Xeon).", "rev-vdW-DF2 single point on a slab in our DFT code, with a search for lower electronic states, 4 runs (162 to 184 atoms): 107 to 472 s each on 16 vCPUs (AMD EPYC, Intel Xeon).", "a search for a fragment's poses with the learned potential PET-MAD (134 atoms): 2,433 s on 16 vCPUs (Intel Xeon).", "a search for a step's saddles with the learned potential PET-MAD, 2 runs (134 to 184 atoms): 3,058 to 3,143 s each on 16 vCPUs (AMD EPYC, Intel Xeon).", "a search for a fragment's poses among spectators with the learned potential PET-MAD (184 atoms): 2,084 s on 16 vCPUs (AMD EPYC).", "rev-vdW-DF2 search for a saddle and its ends in our DFT code, with the learned potential PET-MAD choosing the steps (184 atoms): 2,745 s on 16 vCPUs (Intel Xeon).", "r²SCAN+rVV10 single point on a slab in our DFT code, with a search for lower electronic states, 2 runs (162 to 184 atoms): 118 to 426 s each on 16 vCPUs (AMD EPYC, Intel Xeon).", "optB88-vdW single point on a slab in our DFT code, with a search for lower electronic states, 2 runs (162 to 184 atoms): 44 to 62 s each on 16 vCPUs (AMD EPYC).", "RPBE single point on a slab in our DFT code, with a search for lower electronic states, 2 runs (162 to 184 atoms): 36 to 66 s each on 16 vCPUs (AMD EPYC, Intel Xeon).", "rev-vdW-DF2 force constants of an adsorbate by finite differences in our DFT code, 4 runs (184 atoms): 938 to 1,172 s each on 16 vCPUs (AMD EPYC, Intel Xeon)."]}